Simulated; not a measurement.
{"formula": "Sc5Cu2Bi", "space_group": "I4/mcm", "property": "Bader charges", "method": {"name": "r²SCAN, with Bader's analysis of an all-electron density by linearised augmented plane waves (LAPW), on the structure that was relaxed by PAW", "program": "The DFT code, after a first analysis in the DFT code", "known_error": "LAPW is used since a first analysis by PAW showed a very flat density between the atoms. There a small change of the density can create, remove or multiply the electrons outside the atoms, and the DFT code warns that even a small error or strain can change an atom's charge by over 1 e. We give no figure for LAPW's own error, and these values are for one functional, one volume and one k-mesh, and for its default basis. A larger basis can still change or remove a faint maximum."}, "notes": ["Sites are numbered by element in the order of the structure's list, and are given only where an element's atoms differ by 0.05 e or more.", "A Bader charge is not an oxidation state: in a salt it's usually smaller, and in an alloy it also counts how the atoms share the space.", "Our own script averages the atoms' charges, and gives any maximum of the density on a bond between two like atoms of a non-metal or metalloid to those atoms.", "Electrons between the atoms, as in an electride, count as an atom's unless the density has a maximum there.", "The values leave out spin–orbit coupling."], "structure": {"cell": {"a": 7.453, "c": 12.124}, "sites": [["Sc", "4c", 0, 0, 0], ["Sc", "16l", 0.1552, 0.6552, 0.1366], ["Cu", "8h", 0.3687, 0.8687, 0], ["Bi", "4a", 0, 0, 0.25]], "relaxed_in": "r²SCAN", "starting_structure": "a calculated one from the Alexandria database"}, "values": {"mean_charges_e": {"Sc": 1.33, "Cu": -2.16, "Bi": -2.13}, "charges_of_unlike_sites_e": {"Sc1": 1.43, "Sc2": 1.3}, "mean_basin_volumes_Å3": {"Sc": 14.0, "Cu": 27.7, "Bi": 41.0}, "electrons_outside_the_atoms_per_formula_unit": 0.17}, "ground_state": {"method": "r²SCAN", "program": "dft", "energy_above_hull_meV_per_atom": 17, "magnetic_order": "none"}, "notes_on_the_results": {"notes": ["The density has maxima away from the nuclei, whose 0.17 electrons per formula unit belong to no atom.", "Those maxima are faint: on the way to a nearby nucleus the density falls by at most 0.44%. The charges of a formula unit's atoms add up to the electrons outside the atoms, and so depend on them too.", "No other run in this record confirms LAPW's figures."]}, "run_times": {"this_property": ["r²SCAN single point with Bader charges (16 atoms, 256 k-points): 71 s on 4 vCPUs (Intel Xeon).", "r²SCAN all-electron LAPW single point with Bader charges (16 atoms, 256 k-points): 13 min on 4 vCPUs (Intel Xeon).", "Together these used 56 vCPU-minutes."]}}